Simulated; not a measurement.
{"formula": "Ag2CoBr4", "space_group": "I-42m", "property": "electric field gradients and quadrupole couplings", "method": {"name": "r²SCAN+U+rVV10 (U = 2.3 eV on Co)", "program": "dft", "known_error": "In our tests on 74 crystals, none a known magnet or with a U, 83 quadrupole couplings lay typically 10% from the measured ones, but small ones can be far off, and in four salts with nearly degenerate d orbitals Fe's Mössbauer splittings were mostly 1.6 to 3 times too large."}, "notes": ["The gradients are for atoms at rest. Vzz is the tensor's principal value of largest size. A coupling is the size of eQVzz/h, for the isotope's tabulated quadrupole moment Q (Stone, IAEA, INDC(NDS)-0833, 2021).", "The gradients are those of the magnetic state, whose order, uneven filling of the orbitals or slight distortion can give a site a gradient or an asymmetry that the structure's symmetry forbids. Where it makes a site's atoms differ, the largest is given. An NQR line leaves out the hyperfine field of that order, which would split it.", "The remaining notes are on the crystal's structure and ground state.", "In our tests on five chlorides and bromides, the gap in r²SCAN with a U was up to 1.5 eV too narrow.", "r²SCAN+U+rVV10 can choose the wrong magnetic order, or give one to a crystal that really has none."], "caution": "The crystal's structure or ground state is in some doubt; see the notes after the results.", "structure": {"cell": {"a": 6.871, "c": 7.975}, "sites": [["Ag", "4c", 0, 0.5, 0], ["Co", "2a", 0, 0, 0], ["Br", "8i", 0.2157, 0.2157, 0.1555]], "relaxed_in": "r²SCAN+U+rVV10 (U = 2.3 eV on Co)", "starting_structure": "a calculated one from the Alexandria database"}, "values": {"sites": {"Ag": {"Vzz_1e21_V_per_m2": 4.75, "asymmetry": 0.73}, "Co": {"Vzz_1e21_V_per_m2": 2.4, "asymmetry": 0.0, "isotope": "59Co", "quadrupole_coupling_size_MHz": 24.3, "highest_NQR_line_MHz": 5.21}, "Br": {"Vzz_1e21_V_per_m2": -14.8, "asymmetry": 0.23, "Vzz_axis": "at 87° to its shortest bond (to Co)", "isotope": "79Br", "quadrupole_coupling_size_MHz": 110, "highest_NQR_line_MHz": 55.6}}}, "ground_state": {"method": "r²SCAN+U+rVV10", "program": "dft", "energy_above_hull_meV_per_atom": 63, "magnetic_order": "antiferromagnetic"}, "notes_on_the_results": {"notes": ["By Löwdin's projections, Br's p orbital along the axis of Vzz holds 1.92 electrons, and the two across it 1.81 each on average. These counts move charge from anions to cations, so they compare only between sites with like neighbours, and to about 0.03 electron. In our tests an imbalance of under 0.2 electron followed the gradient poorly.", "The remaining notes are on the crystal's structure and ground state.", "The crystal's relaxation moved far from the starting structure.", "The electrons with a U may settle in several states, and this is the lowest that a search found in this cell."]}, "run_times": {"this_property": ["r²SCAN+U+rVV10 single point with electric field gradients (14 atoms, 96 k-points, spin-polarised): 42 s on 16 vCPUs (Intel Xeon).", "r²SCAN+U+rVV10 single point (14 atoms, 96 k-points, spin-polarised): 43 s on 16 vCPUs (Intel Xeon).", "Together these used 23 vCPU-minutes."]}}